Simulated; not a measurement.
{"formula": "C6H8F12N4Ta2", "space_group": "P2_1/c", "property": "orbital make-up of the electronic states", "method": {"name": "r²SCAN+rVV10, with Löwdin's projections of the states", "program": "our DFT code", "known_error": "In our tests on 61 crystals, our DFT code and VASP agreed within 0.05 eV on a centre and 1 point on a share nine times in ten, but another choice of orbitals often changes a share by 10 to 60% of itself, and typically moves a centre by 0.1 eV, or by 0.3 for an early metal's d and 0.7 for a metal's p."}, "notes": ["Our DFT code projects the states on free atoms' orbitals, made orthogonal by Löwdin's method, and our own script averages over energy, so counts and shares are approximate.", "A shell's centre is the mean energy of the middle 80% of its filled states, over all its element's atoms, and its marks are the means around their 10% and 90% points. Its count includes its share of the bonds, so a formally empty shell has one too.", "Energies are from the valence-band top, and states are counted down to −12 eV. A shell may have gaps between its marks, so its centre is a mean and needn't be a level. Weight in a distant band can pull a mark far out, and the centre too.", "The shares of the highest filled and the lowest empty state are means over any states that are degenerate with them. Those within 0.3 eV can differ, since a flatter band nearby can outweigh that state.", "The rest of the states lies in shells that aren't named, such as most elements' outer s, or in no orbital, as between the atoms. Most metals' empty p shells aren't projected on, so their neighbours' counts and shares take in part of that weight.", "These states are calculated without spin–orbit coupling, which would split Ta 5d.", "The remaining notes are on the crystal's structure and ground state.", "In a crystal of molecules, the gap in r²SCAN+rVV10 was typically 35 to 45% narrower than by G₀W₀ in our tests."], "caution": "Some of these results are doubtful; see the notes after them.", "values": {"filled_shells": {"Ta 5d": {"electrons_per_atom": 2.0, "centre_eV": -5.65, "lower_mark_eV": -6.5, "upper_mark_eV": -5.2}, "C 2p": {"electrons_per_atom": 2.8, "centre_eV": -5.21, "lower_mark_eV": -10.3, "upper_mark_eV": -1.0}, "N 2p": {"electrons_per_atom": 3.4, "centre_eV": -6.77, "lower_mark_eV": -10.9, "upper_mark_eV": -1.5}, "H 1s": {"electrons_per_atom": 0.6, "centre_eV": -7.82, "lower_mark_eV": -10.8, "upper_mark_eV": -5.0}, "F 2p": {"electrons_per_atom": 5.5, "centre_eV": -4.22, "lower_mark_eV": -6.0, "upper_mark_eV": -3.2}}, "shares_within_0.3_eV_of_the_valence_band_top_percent": {"C 2p": 75, "N 2p": 23, "F 2p": 1, "the rest": 1}, "shares_within_0.3_eV_of_the_conduction_band_bottom_percent": {"Ta 5d": 62, "F 2p": 19, "C 2p": 7, "N 2p": 7, "the rest": 5}, "shares_of_the_highest_filled_state_percent": {"C 2p": 76, "N 2p": 23, "F 2p": 1, "the rest": 1}, "shares_of_the_lowest_empty_state_percent": {"Ta 5d": 45, "N 2p": 18, "C 2p": 17, "F 2p": 14, "the rest": 7}}, "structure": {"cell": {"a": 5.031, "b": 13.674, "c": 10.668, "beta": 108.02}, "sites": [["Ta", "4e", 0.1688, 0.1908, 0.0497], ["C", "4e", 0.2804, 0.551, 0.1042], ["C", "4e", 0.413, 0.5703, 0.8361], ["C", "4e", 0.4695, 0.0044, 0.5617], ["N", "4e", 0.2859, 0.5181, 0.2226], ["N", "4e", 0.4722, 0.054, 0.7586], ["H", "4e", 0.1464, 0.611, 0.059], ["H", "4e", 0.1771, 0.5437, 0.2827], ["H", "4e", 0.2602, 0.6275, 0.8259], ["H", "4e", 0.4928, 0.5891, 0.6536], ["F", "4e", 0.0574, 0.1988, 0.6299], ["F", "4e", 0.0849, 0.1025, 0.1729], ["F", "4e", 0.2105, 0.676, 0.5601], ["F", "4e", 0.2379, 0.2257, 0.4224], ["F", "4e", 0.2734, 0.0791, 0.9664], ["F", "4e", 0.539, 0.2042, 0.163]], "relaxed_in": "r²SCAN+rVV10", "starting_structure": "a measured one from the Crystallography Open Database"}, "ground_state": {"method": "r²SCAN+rVV10", "program": "our DFT code", "energy_above_hull_meV_per_atom": 92, "magnetic_order": "none"}, "notes_on_the_results": {"notes": ["What a shell has below the lowest energy that is counted, as in the 2s bands of N, O and F, is left out, so its count can be short. That limit may run through a band here, so the marks and centres of C 2p, N 2p and H 1s may depend on it.", "The remaining notes are on the crystal's structure and ground state.", "Its volume ends 7% smaller than in the measured structure from which it began. The calculation leaves out thermal and zero-point expansion."]}, "run_times": {"this_property": ["Our DFT code, r²SCAN+rVV10 single point with density of states (64 atoms, 45 k-points, 264-point k-mesh for the density of states): 3.8 min on 16 vCPUs (Intel Xeon)."]}}